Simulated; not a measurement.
{"series": "Loss of a proton from Ga(III) with 1 × ethylenediaminetetraacetate, at a net charge of q", "what_changes": "the net charge q, by protons", "about": "These values are gathered from the members' own records, and the series may have further members that aren't given here. A pair of members is compared in the methods that have both. The methods disagree on it if two put it in opposite orders, each by more than any stated margin, and it's otherwise too close to tell if one is within that margin. Signs are counted likewise. A percentage is null where the mean size is within the margin. Agreement between methods doesn't show that they're right.", "quantities": [{"quantity": "pKa, with 12 outer waters", "methods_and_checks": ["Single points in def2-TZVPD and SMD water, with any CCSD(T) in a local approximation (DLPNO) and near its basis limit, on B3LYP-D4's structures and vibrations of the lowest forms that a learned potential proposed, at 25 °C. Any CCSD(T) has ωB97M-V's outer waters. All methods share their arrangements, which scatter by about 6 kJ/mol a solute, so small differences between members may be chance. Against 183 pKa values of complexes and oxoacids that were measured, or follow from measured constants, ωB97M-V's values with 12 outer waters were 1.6 powers of ten off on average (26% of their mean size), with a mean error of −0.3. The other methods' average misses were: PBE0-D3(BJ) 2.2, r²SCAN-D4 2.6, CCSD(T) 2.1 (on 81). Between like-charged cases that differ only in the ion or the ligand, the 1548 changes were off by 55% of their measured mean size, and 90% of the 1221 of a power of ten or more had the right sign. Within one oxidation state, the 563 changes were off by 80% of their measured mean size, and 85% of the 362 of a power of ten or more had the right sign. The check of ωB97M-V, whose marks were 2 powers of ten, 50% and 85%, was missed. "], "members": [{"member": "q = 0", "note": "[Ga(C₁₀H₁₃N₂O₈)(H₂O)] ⇌ [Ga(C₁₀H₁₂N₂O₈)]⁻ + H₂O + H⁺. Its record lists a doubt.", "ωB97M-V": 1.7, "PBE0-D3(BJ)": 1.4, "r²SCAN-D4": 2.5}, {"member": "q = −1", "note": "[Ga(C₁₀H₁₂N₂O₈)]⁻ + H₂O ⇌ [Ga(C₁₀H₁₂N₂O₈)(OH)]²⁻ + H⁺. Its record lists a doubt.", "ωB97M-V": 5.0, "PBE0-D3(BJ)": 5.1, "r²SCAN-D4": 3.1}], "agreement": {"margin": 0.5, "all methods": {"on_each_member's_sign": {"agree": 2, "disagree": 0}, "on_each_pair's_order": {"agree": 1, "disagree": 0}}, "PBE0-D3(BJ) against ωB97M-V": {"on_each_member's_sign": {"agree": 2, "disagree": 0}, "on_each_pair's_order": {"agree": 1, "disagree": 0}, "mean_difference": -0.1, "mean_absolute_difference_as_percent_of_the_mean_size": 6.0, "mean_absolute_difference_in_changes_between_members_as_percent_of_their_mean_size": 12.1}, "r²SCAN-D4 against ωB97M-V": {"on_each_member's_sign": {"agree": 2, "disagree": 0}, "on_each_pair's_order": {"agree": 1, "disagree": 0}, "mean_difference": -0.55, "mean_absolute_difference_as_percent_of_the_mean_size": 40.3, "mean_absolute_difference_in_changes_between_members_as_percent_of_their_mean_size": 81.8}}}, {"quantity": "pKa, with no outer waters", "methods_and_checks": ["Single points in def2-TZVPD and SMD water, with any CCSD(T) in a local approximation (DLPNO) and near its basis limit, on B3LYP-D4's structures and vibrations of the lowest forms that a learned potential proposed, at 25 °C. Each species' form was chosen by ωB97M-V, allowing for outer waters, and so needn't be its lowest without them, or in another method. Against 184 pKa values of complexes and oxoacids that were measured, or follow from measured constants, ωB97M-V's values with no outer waters were 3.7 powers of ten off on average (61% of their mean size), with a mean error of −1.6. The other methods' average misses were: PBE0-D3(BJ) 3.7, r²SCAN-D4 3.6, LC-ωPBE-D3(BJ) 3.8, CCSD(T) 4.3 (on 98). Between like-charged cases that differ only in the ion or the ligand, the 1583 changes were off by 91% of their measured mean size, and 87% of the 1256 of a power of ten or more had the right sign. Within one oxidation state, the 564 changes were off by 118% of their measured mean size, and 85% of the 363 of a power of ten or more had the right sign. The check of ωB97M-V, whose marks were 2 powers of ten, 50% and 85%, was missed. "], "members": [{"member": "q = 0", "note": "[Ga(C₁₀H₁₃N₂O₈)(H₂O)] ⇌ [Ga(C₁₀H₁₂N₂O₈)]⁻ + H₂O + H⁺. Its record lists a doubt.", "ωB97M-V": -5.1, "PBE0-D3(BJ)": -2.2, "r²SCAN-D4": -2.9, "LC-ωPBE-D3(BJ)": -3.2}, {"member": "q = −1", "note": "[Ga(C₁₀H₁₂N₂O₈)]⁻ + H₂O ⇌ [Ga(C₁₀H₁₂N₂O₈)(OH)]²⁻ + H⁺. Its record lists a doubt.", "ωB97M-V": 10.9, "PBE0-D3(BJ)": 14.0, "r²SCAN-D4": 12.2, "LC-ωPBE-D3(BJ)": 14.5}], "agreement": {"margin": 0.5, "all methods": {"on_each_member's_sign": {"agree": 2, "disagree": 0}, "on_each_pair's_order": {"agree": 1, "disagree": 0}}, "PBE0-D3(BJ) against ωB97M-V": {"on_each_member's_sign": {"agree": 2, "disagree": 0}, "on_each_pair's_order": {"agree": 1, "disagree": 0}, "mean_difference": 3.0, "mean_absolute_difference_as_percent_of_the_mean_size": 37.5, "mean_absolute_difference_in_changes_between_members_as_percent_of_their_mean_size": 1.3}, "r²SCAN-D4 against ωB97M-V": {"on_each_member's_sign": {"agree": 2, "disagree": 0}, "on_each_pair's_order": {"agree": 1, "disagree": 0}, "mean_difference": 1.75, "mean_absolute_difference_as_percent_of_the_mean_size": 21.9, "mean_absolute_difference_in_changes_between_members_as_percent_of_their_mean_size": 5.6}, "LC-ωPBE-D3(BJ) against ωB97M-V": {"on_each_member's_sign": {"agree": 2, "disagree": 0}, "on_each_pair's_order": {"agree": 1, "disagree": 0}, "mean_difference": 2.75, "mean_absolute_difference_as_percent_of_the_mean_size": 34.4, "mean_absolute_difference_in_changes_between_members_as_percent_of_their_mean_size": 10.6}}}]}